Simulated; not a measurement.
{"formula": "Sr3Ca12Mg", "space_group": "P4/mmm", "property": "Bader charges", "method": {"name": "r²SCAN, with Bader's analysis of the density", "program": "our DFT code", "known_error": "In our tests on over 100 crystals, our DFT code's and VASP's mean charges of an element differed by 0.01 e in the median, and by about 0.3 e at most, in perchlorates, where our DFT code's match a calculation with all the electrons."}, "notes": ["Sites are numbered by element in the order of the structure's list, and are given only where an element's atoms differ by 0.05 e or more.", "A Bader charge is not an oxidation state: in a salt it's usually smaller, and in an alloy it also counts how the atoms share the space.", "Our own script averages the atoms' charges, and gives any maximum of the density on a bond between two like atoms of a non-metal or metalloid to those atoms.", "Electrons between the atoms, as in an electride, count as an atom's unless the density has a maximum there."], "structure": {"cell": {"a": 5.652, "c": 21.975}, "sites": [["Sr", "1a", 0, 0, 0], ["Sr", "2g", 0, 0, 0.2617], ["Ca", "1c", 0.5, 0.5, 0], ["Ca", "1d", 0.5, 0.5, 0.5], ["Ca", "2h", 0.5, 0.5, 0.2644], ["Ca", "4i", 0, 0.5, 0.1314], ["Ca", "4i", 0, 0.5, 0.3936], ["Mg", "1b", 0, 0, 0.5]], "relaxed_in": "r²SCAN", "starting_structure": "a calculated one from the Alexandria database"}, "values": {"mean_charges_e": {"Sr": 0.87, "Ca": 0.0, "Mg": -2.6}, "charges_of_unlike_sites_e": {"Ca1": -0.43, "Ca2": -0.71, "Ca3": 0.14, "Ca4": -0.31, "Ca5": 0.52}, "mean_basin_volumes_Å3": {"Sr": 32.4, "Ca": 44.1, "Mg": 75.2}}, "ground_state": {"method": "r²SCAN", "program": "our DFT code", "energy_above_hull_meV_per_atom": 31, "magnetic_order": "none"}, "run_times": {"this_property": ["Our DFT code, r²SCAN single point with Bader charges (16 atoms, 243 k-points): 20 s on 16 vCPUs (AMD EPYC)."]}}